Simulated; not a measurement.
{"formula": "Al2(CN2)3", "space_group": "R-3c", "property": "Seebeck coefficient against doping and temperature", "of": {"carriers": "electrons"}, "method": {"name": "Boltzmann equation at a constant relaxation time, on HSE06's bands with spin–orbit coupling, as our own script fitted them to its levels and r²SCAN's", "program": "The DFT code and BoltzTraP2 26.3.1", "known_error": "In our only tests with gaps over 1 eV in r²SCAN, on three oxides and TiCoSb, whose gaps reach 2.2 eV, it fell short of all 14 measured coefficients, typically by a third. Our checks add no k-points between the lines that a note describes, so a value can occasionally be off by several times what they show, above all where many bands cross near an edge, as in a supercell."}, "notes": ["Each mass is that of one parabolic band with as many electrons and the same conductivity or Seebeck coefficient.", "The values without an axis are for grains of all orientations side by side.", "While one sign of carrier conducts, the coefficient depends on how the relaxation time changes with energy, and not on its length. The second set of values has scattering in proportion to the density of states, which in doped crystals missed measurements by more, nearly always falling short, and sometimes had the wrong sign.", "The highest power factor is sought among the dopings of 10¹⁷ to 10²¹ per cm³ that give the coefficient the carriers' own sign, and leave the Fermi level within 0.5 eV of the gap.", "Doping only moves the Fermi level in the static crystal's bands, which is crude at 10²¹ per cm³. Phonon drag and polarons are left out, and whether the crystal can be so doped or so heated isn't calculated.", "The remaining notes are on the crystal's structure and ground state.", "The gap in r²SCAN is typically 20 to 30% too narrow, by our tests."], "structure": {"cell": {"a": 5.429, "c": 27.472}, "sites": [["Al", "12c", 0, 0, 0.1652], ["C", "18e", 0.3137, 0, 0.25], ["N", "36f", 0.001, 0.3874, 0.54]], "relaxed_in": "r²SCAN", "starting_structure": "a calculated one from the Alexandria database"}, "values": {"net_doping_per_cm3": [1e+18, 1e+19, 1e+20, 1e+21], "seebeck_coefficient_microvolt_per_K": {"300 K": [-485, -290, -118, -33], "600 K": [-578, -381, -194, -67], "900 K": [-637, -439, -248, -100]}, "seebeck_coefficient_with_scattering_by_density_of_states_microvolt_per_K": {"300 K": [-438, -244, -82, -7], "600 K": [-525, -328, -143, -17], "900 K": [-575, -378, -186, -35]}, "seebeck_coefficient_by_axis_microvolt_per_K": {"a": {"300 K": [-483, -287, -115, -28], "600 K": [-573, -376, -188, -59], "900 K": [-628, -430, -238, -90]}, "c": {"300 K": [null, null, -121, -36], "600 K": [-584, -387, -200, -74], "900 K": [-646, -448, -257, -108]}}, "conductivity_over_relaxation_time_1e18_per_ohm_m_s": {"300 K": [0.03, 0.3, 2.9, 24], "600 K": [0.029, 0.29, 2.8, 23], "900 K": [0.027, 0.27, 2.6, 22]}, "conductivity_over_relaxation_time_by_axis_1e18_per_ohm_m_s": {"a": {"300 K": [0.024, 0.24, 2.3, 16], "600 K": [0.022, 0.22, 2.1, 15], "900 K": [0.02, 0.2, 1.9, 15]}, "c": {"300 K": [null, null, 4.3, 39], "600 K": [0.042, 0.42, 4.2, 38], "900 K": [0.041, 0.41, 4.0, 37]}}, "fermi_level_above_the_conduction_band_bottom_eV": {"300 K": [-0.08, -0.02, 0.07, 0.33], "600 K": [-0.22, -0.1, 0.04, 0.32], "900 K": [-0.38, -0.2, 0.0, 0.3]}, "conductivity_mass_in_electron_masses": {"300 K": [0.93, 0.93, 0.96, 1.2], "600 K": [0.98, 0.99, 1.0, 1.2], "900 K": [1.1, 1.1, 1.1, 1.3]}, "seebeck_mass_in_electron_masses": {"300 K": [0.94, 0.94, 0.95, 1.1], "600 K": [0.97, 0.97, 0.98, 1.2], "900 K": [1.0, 1.0, 1.0, 1.2]}, "highest_power_factor_over_relaxation_time_1e10_W_per_m_K2_s": {"300 K": 4.1, "600 K": 12, "900 K": 22}, "doping_at_that_power_factor_per_cm3": {"300 K": 8e+19, "600 K": 3e+20, "900 K": 9e+20}, "seebeck_coefficient_at_that_power_factor_microvolt_per_K": {"300 K": -133, "600 K": -129, "900 K": -107}, "gap_of_these_bands_eV": 4.18}, "ground_state": {"method": "r²SCAN", "program": "dft", "energy_above_hull_meV_per_atom": 70, "magnetic_order": "none"}, "notes_on_the_results": {"notes": ["The bands are r²SCAN's, corrected by a fit to HSE06's own levels at 35 k-points. Near the edges the fit misses a point that is left out of it by about 1 meV, on average.", "The bands have a gap of 4.18 eV, against a gap of 3.41 eV in r²SCAN with spin–orbit coupling.", "Within 0.3 eV of their bottom, the conduction bands have minima at Γ (one valley).", "The sums count the calculated bands' states within 1.2 eV of the band edges, with BoltzTraP2's limit on the Fermi function's argument (fd._FD_XMAX) set to 60. For the second set, our script finds the mean squared velocity at each energy in bins of 0.005 meV, on up to eight randomly shifted k-meshes.", "BoltzTraP2 interpolated the bands from 390 k-points that symmetry leaves distinct, and misses further points near the edges by about 2 meV. The crystal's lattice planes lie up to 9.2 Å apart, so each k-point near a band edge was put on a line of 16 across the zone, at right angles to those planes. As a check, the sums were repeated with lines of half as many, and with a Fourier series that is smoother from one line to the next, each time with other random shifts. That changes the given tables of Seebeck coefficients and conductivities by 4% or less, with a coefficient's size taken as at least 86 μV/K and at most 500. Any that it changes by over 5%, or doesn't give, is null, as is an axis's coefficient wherever its conductivity is. So is any mass or power factor that rests on one, or itself changes by over 10%, or whose best doping isn't settled."]}, "run_times": {"this_property": ["r²SCAN+SOC single point with band energies, 4 runs (22 atoms, 49 k-points): from 7 s (bands at 5 k-points) to 24 s (bands at 91 k-points) on 16 vCPUs (AMD EPYC), summing to 60 s.", "Gaussian-process model of a hybrid's correction to the bands, 3 runs: 1 to 2 s each on 4 vCPUs (AMD EPYC), summing to 4 s.", "HSE06+SOC single point with band energies, 2 runs (22 atoms, 25 k-points, light settings): 1.9 min (bands at 18 k-points) and 1.9 min (bands at 12 k-points) on 16 vCPUs (AMD EPYC).", "r²SCAN+SOC single point with band energies, 2 runs (22 atoms, 49 k-points, bands at 127 k-points): 38 to 45 s each on 16 vCPUs (Intel Xeon).", "BoltzTraP2, band interpolation and Boltzmann transport, 3 runs (22 atoms, 8 bands): from 12 s (390 irreducible k-points) to 13 s (270 irreducible k-points) on 4 vCPUs (AMD EPYC), summing to 37 s.", "BoltzTraP2, band interpolation and search for valleys (22 atoms, 8 bands, 142 irreducible k-points): 3 s on 4 vCPUs (AMD EPYC).", "Together these used 1.7 vCPU-hours."]}}